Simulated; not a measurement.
{"formula": "Ca2Pt3InGa4", "space_group": "P-4m2", "property": "electric field gradients and quadrupole couplings", "method": {"name": "r²SCAN", "program": "dft", "known_error": "These runs use's own PAW data, which differ from the ground state's."}, "notes": ["The gradients are for atoms at rest. Vzz is the tensor's principal value of largest size. A coupling is the size of eQVzz/h, for the isotope's tabulated quadrupole moment Q (Stone, IAEA, INDC(NDS)-0833, 2021). A site's number counts its element's sites in the structure's order.", "Spin–orbit coupling is left out, which can move the gradients at and beside Pt and In. In our tests it moved some heavy elements' by next to nothing, and Bi's in Bi₂Se₃ by over half."], "caution": "Some of these results are doubtful; see the notes after them.", "values": {"sites": {"Ca": {"Vzz_1e21_V_per_m2": 1.71, "asymmetry": 0.14, "isotope": "43Ca", "quadrupole_coupling_size_MHz": 1.69, "highest_NQR_line_MHz": 0.36}, "Pt1": {"Vzz_1e21_V_per_m2": -2.39, "asymmetry": 0.0, "Vzz_axis": "along c"}, "Pt2": {"Vzz_1e21_V_per_m2": -9.1, "asymmetry": 0.23, "Vzz_axis": "along c (towards a neighbouring Ga)"}, "In": {"Vzz_1e21_V_per_m2": -2.78, "asymmetry": 0.0, "isotope": "115In", "quadrupole_coupling_size_MHz": 51.9, "highest_NQR_line_MHz": 8.66}, "Ga1": {"Vzz_1e21_V_per_m2": -1.66, "asymmetry": 0.0, "isotope": "69Ga", "quadrupole_coupling_size_MHz": 6.84, "highest_NQR_line_MHz": 3.42}, "Ga2": {"Vzz_1e21_V_per_m2": -1.74, "asymmetry": 0.0, "isotope": "69Ga", "quadrupole_coupling_size_MHz": 7.2, "highest_NQR_line_MHz": 3.6}, "Ga3": {"Vzz_1e21_V_per_m2": -4.39, "asymmetry": 0.38, "isotope": "69Ga", "quadrupole_coupling_size_MHz": 18.2, "highest_NQR_line_MHz": 9.29}}}, "structure": {"cell": {"a": 4.231, "c": 10.932}, "sites": [["Ca", "2g", 0, 0.5, 0.2589], ["Pt", "1a", 0, 0, 0], ["Pt", "2g", 0, 0.5, 0.6269], ["In", "1b", 0.5, 0.5, 0], ["Ga", "1c", 0.5, 0.5, 0.5], ["Ga", "1d", 0, 0, 0.5], ["Ga", "2g", 0, 0.5, 0.8518]], "relaxed_in": "r²SCAN", "starting_structure": "a calculated one from the Alexandria database"}, "ground_state": {"method": "r²SCAN", "program": "dft", "energy_above_hull_meV_per_atom": 51, "magnetic_order": "none"}, "notes_on_the_results": {"notes": ["By Löwdin's projections in the DFT code, Pt1's d orbitals hold 9.06 electrons, and dxy + dx²−y² − (dxz + dyz)/2 − dz² is +0.01, with z along the axis of Vzz; Pt2's d orbitals hold 9.04 electrons, and dxy + dx²−y² − (dxz + dyz)/2 − dz² is +0.03, with z along the axis of Vzz. These counts move charge from anions to cations, so they compare only between sites with like neighbours, and to about 0.03 electron. A positive imbalance makes Vzz more positive, but uneven p orbitals, which aren't counted, often outweigh it.", "The gradient at Pt1 and Pt2 is what is left of large parts that cancel.", "At Ca, In, Ga1, Ga2 and Ga3, a coarser mesh of k-points may change the gradient by up to a quarter, or by 0.04 × 10²¹ V/m² where it is small.", "We haven't compared a gradient at Pt1 and Pt2 with measurement, so the known error doesn't cover it."]}, "run_times": {"this_property": ["r²SCAN single point with electric field gradients (10 atoms, 1,960 k-points): 96 s on 4 vCPUs (Intel Xeon).", "r²SCAN single point with electric field gradients on a coarser k-mesh as a check (10 atoms, 968 k-points): 36 s on 4 vCPUs (Intel Xeon).", "r²SCAN single point (10 atoms, 432 k-points): 34 s on 4 vCPUs (AMD EPYC).", "Together these used 11 vCPU-minutes."]}}